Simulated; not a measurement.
{"formula": "Cr2MnC2", "space_group": "Cmcm", "property": "plasma frequency and Fermi velocity", "method": {"name": "r²SCAN", "program": "The DFT code and BoltzTraP2 26.3.1", "known_error": "In our tests on 28 metals, its plasma frequencies missed the measured ones by 13% in the median and were mostly too high, most of all in the magnets Fe and FeSn, at 1.7 and 2.6 times the measured."}, "notes": ["BoltzTraP2 interpolated the bands from 1274 irreducible k-points. The sums over the Fermi surface are at 300 K, without spin–orbit coupling. The plasma frequency is Drude's, unscreened. All electrons are taken to have one mean free path λ, which isn't calculated. Correlations that make electrons heavier are left out.", "These are the figures of the magnetic order that is given, and can change much with that order.", "The remaining notes are on the crystal's structure and ground state.", "r²SCAN puts the magnetic metals Cr, Fe and Co too low in energy beside many of their compounds, so one that has been made can seem unstable, most of all where that element is among its competing phases.", "r²SCAN can give a metal moments that are too large, or that the real one lacks, and can choose the wrong order."], "values": {"plasma_frequency_eV": 2.74, "rms_fermi_velocity_1e5_m_per_s": 2.11, "resistivity_times_mean_free_path_1e-16_ohm_m2": 15.4, "lowest_plasma_frequency_eV": 1.91, "highest_plasma_frequency_eV": 3.09, "resistivity_times_mean_free_path_along_best_axis_1e-16_ohm_m2": 11.9, "resistivity_times_mean_free_path_along_worst_axis_1e-16_ohm_m2": 28.6}, "structure": {"cell": {"a": 2.821, "b": 9.155, "c": 7.039}, "sites": [["Cr", "8f", 0, 0.3599, 0.0718], ["Mn", "4c", 0, 0.1017, 0.25], ["C", "4a", 0, 0, 0], ["C", "4c", 0, 0.7456, 0.25]], "relaxed_in": "r²SCAN", "starting_structure": "a calculated one from the Alexandria database"}, "ground_state": {"method": "r²SCAN", "program": "dft", "energy_above_hull_meV_per_atom": 68, "magnetic_order": "antiferromagnetic"}, "notes_on_the_results": {"notes": ["The plasma frequency is 3.09 eV along c, 3.06 along a and 1.91 along b, with a root mean square of 2.74. On their own k-mesh, these sums have 0.59 states per eV and atom at the Fermi level.", "The resistivity times λ is 11.9 × 10⁻¹⁶ Ω m² along a, 13.3 along c and 28.6 along b, with a harmonic mean of 15.4."]}, "run_times": {"this_property": ["r²SCAN single point with band energies, 9 runs (20 atoms, 480 k-points, spin-polarised): from 27 s (bands at 84 k-points) to 72 s (bands at 320 k-points) on 16 vCPUs (AMD EPYC), summing to 7.5 min.", "BoltzTraP2, band interpolation and Boltzmann transport, 4 runs (20 atoms, 20 bands): from 5 s (84 irreducible k-points) to 16 s (1,274 irreducible k-points) on 4 vCPUs (AMD EPYC), summing to 37 s.", "Together these used 2.0 vCPU-hours."]}}